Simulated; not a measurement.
{"material": "amorphous SiO₂/largely crystalline HfO₂ with an oxide layer of 75% Ra and 25% Y", "family": "dipole layers between amorphous silica and largely crystalline hafnia", "design": {"dopant": "Ra", "codopant": "Y", "share": 25}, "added_cations_1e14_per_cm2": {"Ra": 5.44, "Y": 1.81}, "method": "Learned potentials made this structure. NEP89 quenched the two films, and PET-MAD relaxed them, and then, with every mass set to 25 u, melted the middle of the stack at 5000 K, held it at 3200 K for 4.5 ps, cooled it to 1400 K in 9 ps and then to 100 K, and relaxed it. r²SCAN at 500 eV (PAW, Γ point, dipole correction) then relaxed it for up to 12 steps, towards 0.12 eV/Å. Atoms tagged 0 stayed where the potentials put them, and those tagged 2 moved as one body. The undoped stacks' and crystalline oxides' values were calculated beforehand in the DFT code, with the same PAW files. A threshold shift is the vacuum step of a blank, which is the same stack with a layer of HfO₂, less this stack's.", "check_against_measurements": "This method missed its check: for six elements, differences between mean shifts were 0.32 V off, where 0.25 was allowed and predicting no change gives 0.44. That supports a large change's direction, and not its size. The other quantities are unchecked. No measured shift was compared for Ra. Measured with Y alone, in other stacks: −0.14 V for 0.1 nm of its oxide, and −0.22 V for 0.7 nm (Zheng et al., IEEE Transactions on Electron Devices, 2022).", "limits": "There is no silicon channel, gate metal or fixed charge, and the layer was put at the interface by hand. The potentials have no explicit long-range electrostatics. PET-MAD's energies favour large dipoles more than r²SCAN's do, so it probably exaggerates differences between layers. The slab's free faces can set its gap. The melt's height is fixed by an assumed volume for each oxide, which the added thickness mostly repeats.", "note": "This is one small glass. Its step scatters from glass to glass by 0.6 to 1.2 V, depending on the layer, so only the mean of many is a prediction. A state's shares are as the DFT code divides it among the atoms, and another division would give other shares.", "zero_of_the_shifts": "The blank only adds HfO₂ to HfO₂, which should shift nothing, yet its vacuum step lies 0.26 ± 0.05 V from that of the stack with no layer, for an unknown cause. So the zero of these shifts is unsure by about that much, and those from the blank were mostly more negative than the measured ones.", "threshold_shift_of_all_cells_V": {"mean": -0.952, "standard_error": 0.089, "cells": 128, "mean_from_the_stack_with_no_layer": -0.687}, "r2SCAN": {"vacuum_step_hafnia_less_silica_eV": 0.4, "slab_gap_eV": 4.112, "highest_filled_state_shares": {"O": 0.93, "Si": 0.0, "Hf": 0.04, "Y": 0.0, "Ra": 0.03}, "lowest_empty_state_shares": {"O": 0.68, "Si": 0.25, "Hf": 0.02, "Y": 0.01, "Ra": 0.05}, "threshold_shift_V": -0.854, "largest_force_left_eV_per_angstrom": 0.1, "dopants": {"Ra": {"effective_coordination_number": 6.75, "oxygen_bond_angstrom": 2.862, "share_of_its_oxygens_on_Si": 0.38, "share_of_its_oxygens_on_Hf": 0.81}, "Y": {"effective_coordination_number": 4.49, "oxygen_bond_angstrom": 2.222, "share_of_its_oxygens_on_Si": 0.7, "share_of_its_oxygens_on_Hf": 0.3}}, "Si_O_Si_bridges": 40, "oxygens_on_one_Si": 16, "O_O_bonds": 0}, "structure_from_the_learned_potentials": {"cell_angstrom": [10.5, 10.5, 30.0], "elements": "O O Si Si Si O O O Si O O Si O O Si O Si O Si Si O O O O O Si O Si O O O O Si O Si Si O O Si O O O O Si O O O O O O Si O O Si O O O O O O Si O Si O Si Si O O O Si Si O O O O O O O Hf O O Hf O Hf O Hf Hf O Hf O Hf Hf O O Hf O O O Hf O O O O O O Hf O O Hf O O Hf O O Hf O Hf O Hf O Hf Hf Hf O Hf O Hf O O O Hf O O O O O O O O O Hf O O Hf Y O O Ra Ra O O Ra O O O O O Y Ra Ra Ra", "tags": "11100011100110011011101000011110000000100010011110101111001111101011100022111121112122111221121122212221122111211111211112212211121212112211111211111111111111111", "positions_angstrom": [[4.489, 9.428, 10.913], [6.921, 10.223, 10.7], [0.909, 8.36, 9.718], [5.177, 0.056, 6.873], [10.236, 8.836, 7.258], [8.065, 0.122, 8.572], [2.321, 3.175, 13.364], [9.97, 0.228, 12.287], [4.542, 4.622, 15.658], [1.141, 4.42, 7.652], [4.697, 5.555, 5.692], [10.186, 1.586, 11.415], [5.566, 1.687, 17.559], [2.021, 5.082, 5.287], [1.091, 3.98, 6.086], [2.06, 9.55, 9.804], [3.82, 9.337, 12.412], [6.965, 6.523, 6.835], [7.588, 0.992, 9.847], [4.82, 4.835, 9.513], [1.262, 6.802, 9.217], [5.476, 10.496, 8.436], [8.127, 6.642, 9.277], [4.266, 1.364, 6.473], [8.49, 2.088, 6.843], [3.159, 6.142, 5.818], [2.283, 10.496, 5.502], [5.629, 9.602, 9.788], [10.227, 2.881, 12.376], [0.975, 1.421, 10.422], [5.625, 6.0, 10.326], [9.384, 10.019, 6.463], [2.674, 8.983, 6.016], [4.204, 9.258, 6.593], [2.622, 1.268, 6.486], [8.585, 3.684, 6.499], [8.774, 4.814, 7.68], [2.877, 6.382, 7.405], [2.196, 0.7, 9.629], [6.706, 0.15, 6.266], [2.934, 7.616, 5.134], [1.292, 8.655, 6.847], [8.692, 8.008, 14.112], [8.154, 0.487, 6.994], [1.854, 2.555, 5.907], [6.082, 8.196, 9.19], [3.193, 4.908, 9.442], [2.976, 0.077, 12.987], [4.883, 3.713, 10.653], [9.471, 7.399, 7.066], [4.95, 2.112, 10.687], [7.084, 4.106, 5.908], [7.277, 7.582, 11.535], [9.851, 7.028, 14.608], [6.315, 1.969, 9.768], [5.102, 9.017, 13.415], [10.009, 3.853, 5.653], [5.543, 4.683, 8.056], [2.919, 7.942, 12.447], [0.497, 8.059, 11.305], [6.821, 7.087, 10.093], [5.854, 9.068, 15.948], [1.417, 7.266, 12.432], [2.164, 1.002, 8.045], [5.906, 9.912, 14.602], [2.068, 5.464, 8.468], [8.821, 1.73, 10.52], [3.612, 1.379, 10.096], [4.942, 3.59, 14.445], [8.352, 6.4, 7.698], [6.032, 5.204, 6.582], [10.206, 9.215, 8.839], [9.366, 3.291, 23.222], [1.86, 10.152, 22.603], [1.652, 9.706, 19.304], [1.355, 5.686, 12.489], [0.82, 7.69, 13.957], [4.472, 10.115, 18.616], [3.302, 8.552, 23.051], [0.134, 2.017, 20.501], [9.942, 4.998, 21.112], [0.222, 5.799, 17.599], [9.944, 8.636, 24.866], [6.001, 3.53, 22.26], [1.89, 1.557, 24.528], [3.071, 1.515, 22.865], [4.008, 0.548, 16.782], [5.056, 5.65, 21.942], [3.811, 1.993, 13.723], [4.12, 3.334, 23.017], [8.677, 1.373, 23.017], [1.676, 1.127, 19.401], [3.435, 8.201, 20.947], [6.801, 4.708, 23.762], [5.96, 0.067, 22.133], [3.441, 3.979, 16.653], [9.757, 6.986, 22.98], [7.203, 7.698, 24.793], [5.928, 6.572, 23.841], [2.667, 1.98, 20.926], [9.871, 10.127, 22.726], [1.495, 3.508, 22.728], [1.971, 8.603, 24.681], [6.724, 2.002, 23.202], [8.947, 4.88, 17.522], [0.617, 6.878, 24.441], [1.714, 6.767, 22.743], [8.109, 0.976, 21.022], [5.585, 7.376, 20.769], [0.21, 1.561, 17.924], [1.883, 4.983, 24.751], [6.102, 0.671, 19.177], [0.157, 2.77, 15.264], [1.111, 4.137, 18.598], [9.05, 1.515, 19.309], [10.239, 7.306, 16.177], [8.71, 5.195, 22.982], [6.237, 9.42, 20.456], [1.058, 3.894, 20.743], [5.104, 1.684, 12.21], [3.217, 8.475, 18.746], [3.014, 5.128, 23.042], [0.502, 3.34, 24.422], [1.207, 5.036, 15.908], [8.373, 8.495, 23.388], [9.886, 1.375, 24.71], [1.572, 3.035, 16.721], [2.634, 5.01, 20.967], [5.473, 1.697, 20.875], [7.37, 10.288, 23.385], [0.61, 4.107, 13.677], [9.907, 5.166, 24.762], [6.919, 6.249, 19.6], [5.387, 8.343, 22.604], [7.43, 6.964, 22.28], [2.867, 1.823, 18.009], [3.932, 6.719, 24.103], [4.298, 10.476, 23.289], [7.571, 4.258, 21.322], [1.996, 6.979, 17.964], [8.43, 5.028, 19.579], [2.981, 9.186, 16.671], [4.752, 7.236, 18.905], [0.678, 10.225, 24.315], [2.368, 7.191, 15.786], [9.671, 6.699, 19.088], [5.012, 0.745, 14.958], [4.482, 4.411, 18.984], [7.525, 7.95, 17.483], [7.317, 10.385, 14.003], [7.908, 3.03, 18.96], [6.108, 6.179, 13.372], [3.982, 6.034, 15.023], [9.564, 5.512, 14.17], [2.635, 1.54, 15.545], [7.894, 0.142, 18.381], [5.912, 4.936, 16.465], [8.286, 9.339, 12.426], [0.372, 8.111, 20.832], [7.679, 2.99, 16.113], [0.536, 0.187, 14.713]]}, "structure_after_r2SCAN": {"cell_angstrom": [10.5, 10.5, 30.0], "elements": "O O Si Si Si O O O Si O O Si O O Si O Si O Si Si O O O O O Si O Si O O O O Si O Si Si O O Si O O O O Si O O O O O O Si O O Si O O O O O O Si O Si O Si Si O O O Si Si O O O O O O O Hf O O Hf O Hf O Hf Hf O Hf O Hf Hf O O Hf O O O Hf O O O O O O Hf O O Hf O O Hf O O Hf O Hf O Hf O Hf Hf Hf O Hf O Hf O O O Hf O O O O O O O O O Hf O O Hf Y O O Ra Ra O O Ra O O O O O Y Ra Ra Ra", "tags": "11100011100110011011101000011110000000100010011110101111001111101011100022111121112122111221121122212221122111211111211112212211121212112211111211111111111111111", "positions_angstrom": [[4.505, 9.279, 10.864], [6.922, 10.143, 10.693], [0.932, 8.336, 9.694], [5.177, 0.056, 6.873], [10.236, 8.836, 7.258], [8.065, 0.122, 8.572], [2.531, 3.142, 13.297], [10.152, 0.074, 12.442], [4.826, 4.434, 15.548], [1.141, 4.42, 7.652], [4.697, 5.555, 5.692], [10.309, 1.403, 11.54], [5.803, 1.334, 17.478], [2.021, 5.082, 5.287], [1.091, 3.98, 6.086], [2.122, 9.476, 9.699], [3.948, 9.205, 12.414], [6.965, 6.523, 6.835], [7.639, 0.911, 9.91], [4.824, 4.816, 9.516], [1.24, 6.778, 9.17], [5.476, 10.496, 8.436], [8.141, 6.624, 9.268], [4.266, 1.364, 6.473], [8.49, 2.088, 6.843], [3.159, 6.142, 5.818], [2.283, 10.496, 5.502], [5.645, 9.549, 9.769], [10.342, 2.774, 12.358], [1.058, 1.286, 10.473], [5.657, 5.96, 10.316], [9.384, 10.019, 6.463], [2.674, 8.983, 6.016], [4.204, 9.258, 6.593], [2.622, 1.268, 6.486], [8.585, 3.684, 6.499], [8.774, 4.814, 7.68], [2.877, 6.382, 7.405], [2.262, 0.632, 9.628], [6.706, 0.15, 6.266], [2.934, 7.616, 5.134], [1.292, 8.655, 6.847], [8.631, 7.704, 14.034], [8.154, 0.487, 6.994], [1.854, 2.555, 5.907], [6.111, 8.164, 9.123], [3.2, 4.908, 9.429], [3.136, -0.014, 12.912], [4.896, 3.652, 10.597], [9.471, 7.399, 7.066], [5.028, 2.057, 10.645], [7.084, 4.106, 5.908], [7.31, 7.533, 11.508], [9.879, 6.811, 14.505], [6.431, 1.961, 9.764], [5.272, 8.915, 13.36], [10.009, 3.853, 5.653], [5.543, 4.683, 8.056], [2.975, 7.861, 12.489], [0.561, 8.004, 11.27], [6.826, 7.076, 10.076], [5.901, 9.138, 15.981], [1.48, 7.18, 12.395], [2.164, 1.002, 8.045], [6.071, 9.808, 14.534], [2.068, 5.464, 8.468], [8.911, 1.471, 10.656], [3.697, 1.303, 10.045], [5.186, 3.411, 14.32], [8.352, 6.4, 7.698], [6.032, 5.204, 6.582], [10.206, 9.215, 8.839], [9.686, 2.75, 23.018], [2.18, 9.611, 22.4], [1.913, 9.241, 19.158], [1.461, 5.603, 12.416], [0.796, 7.564, 13.881], [4.648, 9.738, 18.467], [3.623, 8.011, 22.848], [0.45, 1.552, 20.267], [10.244, 4.515, 20.924], [0.356, 5.509, 17.398], [10.265, 8.094, 24.663], [6.324, 2.989, 22.072], [2.211, 1.016, 24.324], [3.392, 0.974, 22.662], [4.277, 0.193, 16.616], [5.356, 5.119, 21.753], [3.916, 1.846, 13.662], [4.44, 2.793, 22.814], [8.998, 0.832, 22.814], [1.982, 0.649, 19.202], [3.735, 7.671, 20.745], [7.122, 4.167, 23.559], [6.282, -0.464, 21.938], [3.672, 3.799, 16.492], [10.077, 6.444, 22.777], [7.524, 7.157, 24.589], [6.248, 6.031, 23.638], [2.992, 1.424, 20.737], [10.191, 9.586, 22.523], [1.816, 2.966, 22.525], [2.292, 8.062, 24.478], [7.047, 1.459, 23.009], [9.136, 4.518, 17.292], [0.937, 6.337, 24.238], [2.034, 6.226, 22.539], [8.436, 0.47, 20.812], [5.818, 6.857, 20.545], [0.491, 1.04, 17.702], [2.203, 4.442, 24.547], [6.385, 0.158, 18.976], [0.394, 2.53, 15.195], [1.266, 3.778, 18.38], [9.343, 1.031, 19.078], [10.225, 7.027, 16.076], [9.031, 4.654, 22.779], [6.509, 8.9, 20.235], [1.335, 3.419, 20.541], [5.247, 1.602, 12.136], [3.459, 8.052, 18.535], [3.334, 4.587, 22.839], [0.823, 2.799, 24.219], [1.423, 4.845, 15.64], [8.693, 7.954, 23.184], [10.207, 0.834, 24.506], [1.86, 2.774, 16.589], [2.959, 4.448, 20.753], [5.805, 1.191, 20.682], [7.69, 9.747, 23.182], [0.784, 3.946, 13.682], [10.227, 4.625, 24.559], [7.111, 5.678, 19.418], [5.708, 7.802, 22.401], [7.747, 6.428, 22.089], [3.126, 1.528, 17.864], [4.253, 6.178, 23.9], [4.619, 9.935, 23.086], [7.886, 3.718, 21.12], [2.175, 6.656, 17.707], [8.698, 4.563, 19.381], [3.131, 8.887, 16.465], [5.012, 6.826, 18.648], [0.999, 9.684, 24.112], [2.6, 6.877, 15.55], [9.858, 6.258, 18.943], [5.24, 0.684, 14.81], [4.825, 3.753, 18.856], [7.393, 7.186, 17.163], [7.527, 10.239, 14.015], [8.262, 2.576, 18.73], [6.59, 5.629, 13.206], [4.372, 5.884, 14.919], [9.623, 5.298, 14.02], [2.855, 1.272, 15.429], [8.161, -0.272, 18.121], [6.211, 4.683, 16.349], [8.431, 9.2, 12.435], [0.721, 7.56, 20.665], [7.839, 2.544, 15.964], [0.635, -0.194, 15.077]]}, "run_times": ["melt and quench of 2 cells with the learned potential PET-MAD, 64 runs (161 atoms): 4,298 to 8,013 s each on 4 vCPUs (AMD EPYC).", "r²SCAN relaxation, 128 runs (161 atoms): 317 to 2,439 s each on 16 vCPUs (AMD EPYC, Intel Xeon).", "HSE06 single point, 4 runs (161 atoms): 705 to 939 s each on 16 vCPUs (AMD EPYC, Intel Xeon)."]}